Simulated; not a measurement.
{"formula": "Nb4AlC3", "space_group": "P6_3/mmc", "property": "electron–phonon coupling and superconductivity", "method": {"name": "Harmonic phonons and their coupling to the electrons by linear response in r²SCAN, without spin–orbit coupling, and then the isotropic Eliashberg equations, with an assumed μ* of 0.13, the conventional value (arXiv:cond-mat/9604124), which we take at the phonons' root mean square energy", "program": "dft", "known_error": "In our tests on 39 superconductors it gave 0.3 to 5.5 times the measured transition temperature, and typically 1.3 times, on 20 its λ was typically 1.5 times the value inferred from experiment, and a few metals that hardly superconduct, or don't, got transitions of up to 12 K."}, "notes": ["The mesh of phonons stands for a supercell 13 Å wide. The electrons' smearing of 0.4 eV, with which the phonons were calculated, can hide a weak charge-density wave. For the sums over the Fermi surface, the phonons and their coupling were interpolated onto a much denser mesh.", "A transition temperature of zero means that none was found down to 0.1 K.", "Our own script gets the gap at 0 K, which is Δ and not 2Δ, from the isotropic transition by Mitrović's fit, the coherence length from that gap, and the penetration depth from λ and the plasma energy, as means over directions for a crystal without defects."], "caution": "Some of these results are doubtful; see the notes after them.", "values": {"electron_phonon_coupling_lambda": 0.38, "lambda_by_the_element_that_moves": {"Nb": 0.24, "Al": 0.05, "C": 0.08}, "three_lowest_branches_share_of_lambda_percent": 14, "most_strongly_coupled_share_of_the_zone_that_gives_half_of_lambda_percent": 46, "superconducting_temperature_K": 0.32, "superconducting_temperature_at_other_mu_star_K": {"0.10": 0.86, "0.16": 0}, "superconducting_temperature_anisotropic_K": 0.4, "superconducting_temperature_by_mcmillans_formula_K": 0.38, "superconducting_temperature_by_allen_and_dynes_formula_K": 0.38, "superconducting_gap_meV": 0.049, "london_penetration_depth_nm": 76, "coherence_length_nm": 1300, "sommerfeld_coefficient_with_phonon_enhancement_mJ_per_K2_per_mol_of_formula_units": 7.2, "states_of_both_spins_at_fermi_level_per_eV_per_atom": 0.28, "plasma_energy_eV": 3.1, "root_mean_square_fermi_speed_1e6_m_per_s": 0.41, "coupling_weighted_logarithmic_mean_phonon_energy_meV": 30, "coupling_weighted_root_mean_square_phonon_energy_meV": 42, "lambda_times_mean_square_phonon_energy_meV2": 650, "phonon_energy_below_which_half_of_lambda_lies_meV": 25, "highest_phonon_energy_meV": 82}, "structure": {"cell": {"a": 3.142, "c": 24.278}, "sites": [["Nb", "4e", 0, 0, 0.157], ["Nb", "4f", "1/3", "2/3", 0.0551], ["Al", "2c", "1/3", "2/3", 0.25], ["C", "2a", 0, 0, 0], ["C", "4f", "1/3", "2/3", 0.6083]], "relaxed_in": "r²SCAN", "starting_structure": "a calculated one from the Materials Project"}, "ground_state": {"method": "r²SCAN", "program": "dft", "energy_above_hull_meV_per_atom": 10, "magnetic_order": "none"}, "notes_on_the_results": {"notes": ["The anisotropic transition temperature is from equations that let the gap vary over the Fermi surface, and follow the density of states away from the Fermi level. At a quarter of that temperature, the middle 90% of the states at the Fermi level have gaps of 0.045 to 0.073 meV, a spread of 48% of their mean. With a transition under 1 K, that spread is unsure, and isn't among the values.", "With an eighth of the points on the mesh for the Fermi surface, λ comes out 5% lower, and the transition 0.1 K lower. That is usually mostly the coarser mesh's own error, and no error bar. The full mesh's density of states is within 3% of the converged one. The phonons' own mesh wasn't refined. At q = (0, 0, 0.5) and q = (0.5, 0, 0.5) in the reciprocal axes of the cell that is given, where a distortion would double the primitive cell, the phonons are merely interpolated, so an instability there could be missed."]}, "run_times": {"this_property": ["r²SCAN single point, 2 runs (16 atoms): 7 s (64 k-points) and 21 s (512 k-points) on 4 vCPUs (AMD EPYC).", "r²SCAN relaxation (16 atoms, 288 k-points, 3 steps): 8 s on 16 vCPUs (AMD EPYC).", "r²SCAN DFPT electron–phonon coupling with its ground state, Boltzmann resistivity and Eliashberg equations (16 atoms, 432 k-points, 16-point q-mesh, 8,192-point fine k- and q-mesh): 6.4 h on 60 vCPUs (Intel Xeon).", "Together these used 382 vCPU-hours."]}}